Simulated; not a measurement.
{"formula": "Rb2NiCl5", "space_group": "I4mm", "property": "effective masses", "method": {"name": "r²SCAN+U+rVV10 without spin–orbit coupling or phonons, as the bare bands' conductivity masses, averaged over each edge's carriers at 300 K", "program": "The DFT code and BoltzTraP2 26.3.1"}, "notes": ["A carrier's mass is the harmonic mean over directions.", "The distance to the next band is the least at one k-point, among the states within 0.1 eV of the edge.", "A density-of-states mass is that of one band with both spins which would hold as many carriers.", "The moments are held in their order, which a real crystal may have lost at 300 K. Another order, even of nearly the same energy, can halve or double a heavy mass.", "Values are capped at 50 mₑ. A heavier mass is only rough, and the interpolation's noise can make it far too light.", "These masses can depend strongly on the U, and with the same U two codes differed by a quarter in one of our tests. Real carriers in such a crystal may hop as small polarons, which are left out.", "Coordinates of k are in the reciprocal axes of the conventional cell.", "The remaining notes are on the crystal's structure and ground state.", "In our tests on five chlorides and bromides, the gap in r²SCAN with a U was up to 1.5 eV too narrow.", "r²SCAN+U+rVV10 can choose the wrong magnetic order, or give one to a crystal that really has none."], "caution": "Some of these results are doubtful; see the notes after them.", "structure": {"cell": {"a": 7.018, "c": 9.211}, "sites": [["Rb", "4b", 0, 0.5, 0], ["Ni", "2a", 0, 0, 0.2197], ["Cl", "2a", 0, 0, 0.9706], ["Cl", "8c", 0.2231, 0.2231, 0.2528]], "relaxed_in": "r²SCAN+U+rVV10 (U = 2.4 eV on Ni)", "starting_structure": "a calculated one from the Alexandria database"}, "values": {"electron_mass_mₑ": 3.3, "electron_masses_by_direction_mₑ": {"in the ab plane": 2.2, "along c": "over 50"}, "electron_density_of_states_mass_mₑ": 3.7, "effective_density_of_conduction_states_at_300_K_per_cm3": 1.8e+20, "conduction_bottom_at": "zone-boundary point k = (0.5, 0.5, 0.5)", "distance_to_the_next_conduction_band_of_its_spin_eV": "over 5", "distance_to_the_conduction_bottom_of_the_other_spin_eV": 1.47, "hole_mass_mₑ": 2.2, "hole_masses_by_direction_mₑ": {"in the ab plane": 2.5, "along c": 1.7}, "hole_density_of_states_mass_mₑ": 2.3, "effective_density_of_valence_states_at_300_K_per_cm3": 8.5e+19, "valence_top_at": "Γ", "distance_to_the_next_valence_band_of_its_spin_eV": 0.07, "distance_to_the_valence_top_of_the_other_spin_eV": 0.18}, "ground_state": {"method": "r²SCAN+U+rVV10", "program": "dft", "energy_above_hull_meV_per_atom": 85, "magnetic_order": "ferromagnetic"}, "notes_on_the_results": {"notes": ["Electrons, whose edge lies at the zone-boundary point k = (0.5, 0.5, 0.5): 2.24 mₑ in the ab plane and 66 along c, with a harmonic mean of 3.30. Their density-of-states mass, that of one band with both spins which would hold as many carriers as all their valleys do, is 3.67 mₑ. At the edge's own wavevector, the next band of its spin lies 5.94 eV higher. Among the states within 0.1 eV of the edge, that vertical distance falls to about 5.04 eV. The other spin's edge lies about 1.47 eV higher.", "The gap of these bands, 0.53 eV, is well under HSE06's, 1.46, but HSE06 can overstate the gaps of such compounds, so either may be the nearer.", "The real crystal may be a metal, without these band edges.", "The remaining notes are on the crystal's structure and ground state.", "Another structure of this formula, one from OQMD in space group P4/mmm, lies 14 meV per atom below the crystal."], "on_the_method": {"known_error": "We have no test on magnets or on bands as narrow as its electrons', whose masses depend strongly on the functional and the U, and whose real carriers often hop as small polarons."}}, "run_times": {"this_property": ["r²SCAN+U+rVV10 single point with band energies, 5 runs (8 atoms, 256 k-points, spin-polarised): from 7 s (bands at 30 k-points) to 53 s (bands at 320 k-points) on 16 vCPUs, summing to 2.3 min.", "BoltzTraP2, band interpolation and Boltzmann transport (8 atoms, 8 bands, 417 irreducible k-points): 6 s on 4 vCPUs (AMD EPYC).", "Together these used 38 vCPU-minutes."]}}